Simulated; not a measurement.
{"formula": "InAsS3", "space_group": "Pnma", "property": "point defect", "of": {"defect": "S on As's site"}, "method": {"name": "HSE06 supercell at one k-point, with the atoms held where r²SCAN+rVV10 left them after a search in PBEsol, and corrected for its size", "program": "VASP 6.6.1, with our DFT code for the band gap and the permittivities, and pydefect 0.10.1 for the correction"}, "notes": ["Charges from +1 to −1 were calculated, in a supercell of 60 atoms whose images lie 9.5 Å apart. There, at one mean-value k-point, away from Γ, VASP relaxed eleven defect structures with PBEsol, and then, with r²SCAN+rVV10, the best at each charge that the defect held. A relaxation stops, often at its first step in the second functional, once it is predicted to gain under 4 meV more in the first or 8 meV in the second, and that gain is counted. One that runs out of steps may have up to 50 meV left. The size correction (after Kumagai and Oba) uses a static permittivity of 12 to 30 by axis.", "Only the nearest neighbours are listed, so longer bonds may be left out.", "The remaining notes are on the crystal's structure and ground state.", "The gap in r²SCAN+rVV10 is typically 20 to 30% too narrow, by our tests."], "values": {"host_band_gap_eV": 1.66, "stable_charges": [1, -1], "further_charges_may_be_stable": true, "transition_levels": [{"charges": "+1/-1", "above_valence_band_eV": 0.78, "below_conduction_band_eV": 0.88}]}, "structure": {"cell": {"a": 9.501, "b": 3.68, "c": 13.216}, "sites": [["In", "4c", 0.1467, 0.25, 0.0414], ["As", "4c", 0.0479, 0.25, 0.634], ["S", "4c", 0.0011, 0.25, 0.8794], ["S", "4c", 0.1583, 0.25, 0.4807], ["S", "4c", 0.3162, 0.25, 0.2001]], "relaxed_in": "r²SCAN+rVV10", "starting_structure": "a guess, made by putting other elements into another crystal's structure, and relaxing or resizing it with learned potentials"}, "ground_state": {"method": "r²SCAN+rVV10", "program": "our DFT code", "energy_above_hull_meV_per_atom": 43, "magnetic_order": "none"}, "notes_on_the_results": {"notes": ["VASP then ran HSE06 on four of the defect's structures and on the perfect cell, with the atoms held. Those are the states that were stable in r²SCAN or might become so, and the hybrid hasn't tested any other charge. The valence-band top is the perfect cell's highest level, moved by r²SCAN's step from its k-point to the true top, and the gap of 1.7 eV is HSE06's by our DFT code.", "As the Fermi level rises through the gap, the defect's charge goes from +1 to −1. (+1/−1) lies 0.78 eV above the valence-band top and 0.88 eV below the conduction-band bottom. It takes more than one electron at once, but there the charge 0 lies 0.06 eV higher, so near that a negative U isn't shown.", "Counting from the valence-band top, the study from r²SCAN+rVV10's energies, in the same gap, has (+1/0) at 0.71 eV; (0/−1) at 0.81 eV.", "At a charge of +1, it has 3 S at 2.05 to 2.13 Å, where As had 3 S at 2.28 to 2.41 Å. At a charge of −1, it has 2 S at 2.04 to 2.09 Å, where As had 3 S at 2.28 to 2.41 Å (of which 1 S is now 3.02 Å away), and lies 0.7 Å off the site.", "The remaining notes are on the crystal's structure and ground state.", "An estimate puts this formula's other structure higher. It rests on a stored DFT result in our DFT code's r²SCAN, shifted by a fit to the scale of our DFT code's r²SCAN+rVV10. Only the shift depends on a structure that a learned potential relaxed."], "on_the_method": {"known_error": "This sort of defect wasn't checked systematically, but donors' levels deeper than 0.1 eV were 0.3 eV from measured ones on average, and anion vacancies' 0.5 eV."}}, "run_times": {"this_property": ["Our DFT code, r²SCAN single point, 2 runs (20 atoms): 17 s (20 k-points) and 25 s (84 k-points) on 4 vCPUs (AMD EPYC).", "Our DFT code, r²SCAN single point with band energies (20 atoms, 20 k-points, bands at 68 k-points): 10 s on 16 vCPUs (AMD EPYC).", "Our DFT code, r²SCAN single point with band energies, 3 runs (20 atoms, 20 k-points): from 14 s (bands at 7 k-points) to 28 s (bands at 18 k-points) on 4 vCPUs (AMD EPYC), summing to 58 s.", "Our DFT code, HSE06 single point with band energies (20 atoms, 32 k-points, bands at 3 k-points): 3.2 min on 32 vCPUs (Intel Xeon).", "Our DFT code, r²SCAN single point with band energies (20 atoms, 48 k-points, bands at 4 k-points): 23 s on 4 vCPUs (Intel Xeon).", "Our DFT code, r²SCAN DFPT Γ-point phonons, permittivity and Born charges with their ground state (20 atoms, 60 k-points, further k-points of its own for the field's response): 4.6 min on 16 vCPUs (Intel Xeon).", "pydefect, finite-size charge corrections, 15 runs: 2 to 3 s each on 4 vCPUs, summing to 38 s.", "Its runs, timed or not, include those on the perfect crystal, and the semilocal search for the defect's structures."]}}